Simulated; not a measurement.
{"formula": "Mg3ZnO4", "space_group": "Pmmm", "property": "point defect", "of": {"defect": "interstitial H"}, "method": {"name": "DD-RSH-CAM supercell at one k-point, with the atoms held where r²SCAN left them after a search in PBEsol, and corrected for its size", "program": "VASP 6.6.1, with our DFT code for the band gap and the permittivities, and pydefect 0.10.1 for the correction"}, "notes": ["Charges from +1 to −1 were calculated, in a supercell of 96 atoms whose images lie 10.3 Å apart. There, at one mean-value k-point, away from Γ, VASP relaxed twelve defect structures with PBEsol, and then, with r²SCAN, the best at each charge that the defect held. A relaxation stops, often at its first step in the second functional, once it is predicted to gain under 4 meV more in the first or 8 meV in the second, and that gain is counted. One that runs out of steps may have up to 50 meV left. The size correction (after Kumagai and Oba) uses a static permittivity of 11.9 to 13.0 by axis.", "VASP then ran DD-RSH-CAM on four of the defect's structures and on the perfect cell, with the atoms held. Those are the states that were stable in r²SCAN or might become so, and the hybrid hasn't tested any other charge. The valence-band top is the perfect cell's highest level, moved by r²SCAN's step from its k-point to the true top, and the gap of 6.8 eV is DD-RSH-CAM's by our DFT code. DD-RSH-CAM's share of exact exchange falls from 100% at short range to 30% at long range, which is the inverse of the crystal's electronic permittivity, and is half way between at 0.3 Å.", "Only its likeliest places were calculated, so a lower one may have been missed. Only the nearest neighbours are listed, so longer bonds may be left out.", "In our tests on nine oxides of Zn, Cd or main-group metals, DD-RSH-CAM's gap was always wider than the measured one, by 0.7 eV on average. So this gap may be too wide, and levels may lie nearer one edge or both than is given.", "The remaining notes are on the crystal's structure and ground state.", "The gap in r²SCAN is typically 20 to 30% too narrow, by our tests."], "caution": "Some of these results are doubtful; see the notes after them.", "values": {"host_band_gap_eV": 6.8, "stable_charges": [1, -1], "transition_levels": [{"charges": "+1/-1", "above_valence_band_eV": 5.56, "below_conduction_band_eV": 1.23}]}, "structure": {"cell": {"a": 2.988, "b": 4.219, "c": 5.968}, "sites": [["Mg", "1a", 0, 0, 0], ["Mg", "2t", 0.5, 0.5, 0.2501], ["Zn", "1c", 0, 0, 0.5], ["O", "1e", 0, 0.5, 0], ["O", "1g", 0, 0.5, 0.5], ["O", "2s", 0.5, 0, 0.2447]], "relaxed_in": "r²SCAN", "starting_structure": "a calculated one from the Alexandria database"}, "ground_state": {"method": "r²SCAN", "program": "our DFT code", "energy_above_hull_meV_per_atom": 23, "magnetic_order": "none"}, "notes_on_the_results": {"notes": ["As the Fermi level rises through the gap, the defect's charge goes from +1 to −1. (+1/−1) lies 5.56 eV above the valence-band top and 1.23 eV below the conduction-band bottom. It takes more than one electron at once (negative U), and there the charge 0 lies 0.70 eV higher.", "Counting from the valence-band top, the study from r²SCAN's energies, in HSE06's gap of 4.9 eV, has (+1/0) at 4.05 eV; (0/−1) unsettled at 4.29 eV. That puts (+1/0) 0.83 eV below HSE06's conduction-band bottom. That study's energy at a charge of 0 isn't plain r²SCAN's, whose self-interaction tends to spread a carrier. The trapped electron's energy is taken from its orbital, as calculated in the same structure without that carrier. Not all of that study's levels are settled.", "At a charge of +1, it has 1 O at 0.96 Å. At a charge of −1, it has 2 Zn at 1.67 Å and 2 Mg at 1.90 Å.", "With self-interaction taken out, the study in r²SCAN traps an electron 0.83 eV from the conduction-band bottom, at a charge of 0. Methods can differ by half an eV or more on such a carrier, even on one structure.", "Another form of this crystal is 1 meV per atom lower, so this one may be unstable to a distortion that this supercell can't hold."], "on_the_method": {"known_error": "This sort of defect wasn't checked systematically, but donors' levels deeper than 0.1 eV were 0.4 eV from measured ones on average, and anion vacancies' 0.2 eV."}}, "run_times": {"this_property": ["Our DFT code, r²SCAN DFPT permittivity and Born charges with their ground state (8 atoms, 120 k-points, further k-points of its own for the field's response): 16 s on 4 vCPUs (AMD EPYC).", "Our DFT code, RPA@r²SCAN dielectric matrix at one q-point with its ground state (8 atoms, 8 k-points, 675 empty bands, 150 eV screening cutoff): 6 s on 4 vCPUs (AMD EPYC).", "Our DFT code, DD-RSH-CAM single point (8 atoms, 108 k-points): 16 s on 16 vCPUs (AMD EPYC).", "Our DFT code, DD-RSH-CAM's screened stand-in single point with band energies (8 atoms, 108 k-points, bands at 4 k-points): 33 s on 16 vCPUs (AMD EPYC).", "Our DFT code, r²SCAN single point (8 atoms, 120 k-points): 6 s on 4 vCPUs (AMD EPYC).", "Our DFT code, HSE06 single point with band energies (8 atoms, 108 k-points, bands at 4 k-points): 30 s on 16 vCPUs (AMD EPYC).", "Our DFT code, r²SCAN single point with band energies (8 atoms, 256 k-points, bands at 4 k-points): 6 s on 4 vCPUs (AMD EPYC).", "Our DFT code, r²SCAN DFPT Γ-point phonons, permittivity and Born charges with their ground state (8 atoms, 120 k-points, further k-points of its own for the field's response): 13 s on 16 vCPUs (AMD EPYC).", "pydefect, finite-size charge corrections, 20 runs: 2 to 4 s each on 4 vCPUs, summing to 46 s.", "Its runs, timed or not, include those on the perfect crystal, and the semilocal search for the defect's structures."]}}